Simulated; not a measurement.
{"formula": "Ca3UHf2N6", "space_group": "C2/m", "property": "band gap", "method": {"name": "HSE06, without phonons or spin–orbit coupling", "program": "dft", "known_error": "In our tests HSE06 left no gap in two magnets that are measured to have one of about 1 eV or more."}, "notes": ["The calculation keeps the crystal's symmetry, so it could miss a gap that needs orbitals or charges to order, or atoms to pair.", "The remaining notes are on the crystal's structure and ground state.", "A partly filled 5f shell has several states in r²SCAN, and a calculation can end in one that is up to 0.1 eV per atom above the lowest, with another gap and another ranking of the magnetic orders. In our tests, r²SCAN's volumes for metals with moments on uranium ran from 4% too small to 7% too large. In our tests against measurement, r²SCAN bound U₂N₃ too strongly, by 0.12 to 0.15 eV per atom, though it had UN's formation energy right.", "DFT can miss strong correlation in the 5f bands of uranium, so the real states at the Fermi level may be quite different.", "r²SCAN can give a metal moments that are too large, or that the real one lacks, and can choose the wrong order."], "caution": "The crystal's structure or ground state is in some doubt; see the notes after the results.", "structure": {"cell": {"a": 5.791, "b": 10.029, "c": 5.925, "beta": 109}, "sites": [["Ca", "2a", 0, 0, 0], ["Ca", "4g", 0, 0.3313, 0], ["U", "2d", 0, 0.5, 0.5], ["Hf", "4h", 0, 0.1664, 0.5], ["N", "4i", 0.2349, 0, 0.712], ["N", "8j", 0.2387, 0.332, 0.7128]], "relaxed_in": "r²SCAN", "starting_structure": "a calculated one from the Alexandria database"}, "values": {"band_gap_eV": 0.0}, "ground_state": {"method": "r²SCAN", "program": "dft", "energy_above_hull_meV_per_atom": 11, "band_gap_eV": 0.0, "band_gap_with_spin_orbit_eV": 0.0, "magnetic_order": "ferromagnetic", "kind_of_order_is_decided_in_this_method": false}, "notes_on_the_results": {"notes": ["Neither spin has a gap at the Fermi level in HSE06.", "The remaining notes are on the crystal's structure and ground state.", "The ground state's moments on uranium are the spins alone, without the orbital moments that spin–orbit coupling brings. The real moments on uranium, and their order, may be quite different, and in many such metals they vanish.", "The magnetic order is undecided, since the lowest states are too close to rank with confidence."]}, "run_times": {"this_property": ["HSE06 single point with band energies, 2 runs (12 atoms, 100 k-points, bands at 9 k-points, spin-polarised): 5.8 to 10 min each on 16 vCPUs.", "PBEsol+U single point, 3 runs (12 atoms, 3×3×3 k-mesh, spin-polarised): 14 to 37 s each on 4 vCPUs (Intel Xeon), summing to 74 s.", "PBEsol+U search for the lowest filling of the orbitals (12 atoms, 3×3×3 k-mesh, spin-polarised, light settings): 95 s on 4 vCPUs (Intel Xeon).", "Together these used 4.4 vCPU-hours."]}}